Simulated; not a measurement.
{"formula": "Ba6Y2Fe4O15", "space_group": "P2/c", "property": "band gap", "method": {"name": "HSE06, without phonons or spin–orbit coupling", "program": "dft", "known_error": "In our tests on 44 magnetic insulators of 3d metals, HSE06 missed the measured gap, mostly an edge of absorption, by 0.7 eV on average, and was usually too wide."}, "notes": ["Whether the gap is direct is judged in the zone of the magnetic cell, which is twice as large as the crystal's primitive cell and folds its bands.", "Excitations within a partly filled d shell can absorb light far below this gap.", "The remaining notes are on the crystal's structure and ground state.", "r²SCAN+U can choose the wrong magnetic order, or give one to a crystal that really has none."], "structure": {"cell": {"a": 8.047, "b": 5.989, "c": 18.468, "beta": 91.18}, "sites": [["Ba", "2e", 0, 0.2137, 0.25], ["Ba", "2f", 0.5, 0.1651, 0.25], ["Ba", "4g", 0.0252, 0.2512, 0.5892], ["Ba", "4g", 0.4982, 0.2539, 0.5773], ["Y", "4g", 0.2461, 0.2473, 0.409], ["Fe", "4g", 0.2301, 0.2797, 0.7653], ["Fe", "4g", 0.2452, 0.2453, 0.0601], ["O", "2e", 0, 0.7048, 0.25], ["O", "4g", 0.0417, 0.2678, 0.1094], ["O", "4g", 0.2309, 0.4809, 0.991], ["O", "4g", 0.2326, 0.016, 0.5033], ["O", "4g", 0.2519, 0.0607, 0.8391], ["O", "4g", 0.2744, 0.4391, 0.3049], ["O", "4g", 0.3067, 0.1616, 0.6802], ["O", "4g", 0.4715, 0.2584, 0.0891]], "relaxed_in": "r²SCAN+U (U = 2.5 eV on Fe)", "starting_structure": "a calculated one from the Materials Project"}, "values": {"band_gap_eV": 4.07, "gap_type": "direct", "least_direct_gap_eV": 4.07, "sizes_of_the_largest_moments_within_atomic_spheres_μB": {"Fe": 3.78, "O": 0.2}}, "ground_state": {"method": "r²SCAN+U", "program": "dft", "energy_above_hull_meV_per_atom": 0, "band_gap_eV": 2.99, "magnetic_order": "antiferromagnetic"}, "run_times": {"this_property": ["HSE06 single point with band energies (108 atoms, 3 k-points, bands at 1 k-point, spin-polarised): 4.5 min on 32 vCPUs (Intel Xeon)."]}}